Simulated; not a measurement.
{"formula": "SrCu2GeSe4", "space_group": "Ama2", "property": "band gap under pressure", "method": {"name": "r²SCAN, from cells of slightly less and more volume with the shape and atoms relaxed, at 0 K", "program": "dft", "known_error": "In our tests of r²SCAN on nine mostly stiff crystals without moments, the gap's dE/d ln V was on average 1.0 eV from the measured one and its dE/dP 7 meV per GPa, though a soft crystal's error per GPa can be many times that."}, "notes": ["The remaining notes are on the crystal's structure and ground state.", "r²SCAN puts Cu's and Ag's filled d levels too high, so such a compound's gap is typically 0.6 to 1.1 eV too narrow, and can close."], "caution": "Some of these results are doubtful; see the notes after them.", "values": {"gap_slope_with_pressure_meV_per_GPa": 20.6, "gap_slope_with_log_volume_eV": -0.94, "least_direct_gap_slope_with_log_volume_eV": -0.62, "hydrostatic_bulk_modulus_GPa": 45.8}, "structure": {"cell": {"a": 10.763, "b": 10.816, "c": 6.57}, "sites": [["Sr", "4a", 0, 0, 0], ["Cu", "8c", 0.1301, 0.2189, 0.4054], ["Ge", "4b", 0.25, 0.3536, 0.903], ["Se", "4b", 0.25, 0.0522, 0.2451], ["Se", "4b", 0.25, 0.3934, 0.2587], ["Se", "8c", 0.0765, 0.2471, 0.7589]], "relaxed_in": "r²SCAN", "starting_structure": "a calculated one from the Materials Project"}, "ground_state": {"method": "r²SCAN", "program": "dft", "energy_above_hull_meV_per_atom": 12, "band_gap_eV": 0.92, "magnetic_order": "none"}, "notes_on_the_results": {"notes": ["With 2% less and more volume (steps of 0.02 in ln V), and the shape and atoms relaxed, the pressure changes by +0.96 and −0.87 GPa, which is a bulk modulus of 45.8 GPa. Each 1% of volume changes a by 0.22%, b by 0.48% and c by 0.30%.", "The r²SCAN gap changes by +21 meV when squeezed and by −17 meV when stretched, so dE/d ln V is −0.94 eV and dE/dP is 20.6 meV per GPa.", "The least direct gap changes by +14 meV when squeezed and by −11 meV when stretched, so its dE/d ln V is −0.62 eV and its dE/dP is 13.5 meV per GPa.", "A slope of under 1 eV in the volume is within the method's error, so even its sign is unsure."]}, "run_times": {"this_property": ["r²SCAN relaxation in a fixed cell, 6 runs (16 atoms, 108 k-points): from 25 s (2 steps) to 46 s (5 steps) on 16 vCPUs (AMD EPYC), summing to 3.7 min.", "r²SCAN single point with band energies, 3 runs (16 atoms, 75 k-points, bands at 26 k-points): 23 to 28 s each on 16 vCPUs (AMD EPYC), summing to 79 s.", "Together these used 81 vCPU-minutes."]}}